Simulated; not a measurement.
{"formula": "Yb3Pt3TlPb2", "space_group": "Amm2", "property": "core-level shift in X-ray photoemission", "of": {"line": "Pt 4f", "reference": "platinum, in space group 225"}, "method": {"name": "r²SCAN without spin–orbit coupling, with a core electron lifted to the Fermi level on one atom in a supercell of 72 atoms, and the valence electrons relaxed (ΔSCF). Our own script subtracts the reference crystal's result", "program": "VASP 6.6.1", "known_error": "In our tests on 43 lines of metals it missed the measured shifts by 0.3 eV on average, and Pd's and Pt's in intermetallics were about 0.6 too high."}, "notes": ["The sites of Pt are numbered as the structure lists them, and a value without a site is the mean over its atoms.", "A positive shift is a higher binding energy than the reference's. The initial-state part is from the level's depth in the ground state, and the screening part is positive where the hole is screened less well than in the reference. Satellites, vibrations and surfaces are left out.", "The level's depth is from the crystal's own cell, and the screening part from two runs of the supercell with the same settings, with the hole and without. There the hole's atom is a species of its own, and the others may have softer PAW files.", "The reference was calculated at its measured structure.", "The remaining notes are on the crystal's structure and ground state.", "r²SCAN binds trivalent Yb too weakly, by about 0.6 eV for each Yb atom beyond its usual error, and divalent YbCl₂ by 0.4, in our tests against measurement. It also puts Yb's filled 4f levels too high, which narrows the gap of a compound of divalent Yb or closes it."], "caution": "The crystal's structure or ground state is in some doubt; see the notes after the results.", "values": {"binding_energy_from_the_fermi_level_eV": 71.61, "binding_energy_shift_eV": 0.54, "initial_state_part_eV": -0.24, "screening_part_eV": 0.78, "binding_energy_from_the_fermi_level_by_site_eV": {"Pt1": 71.72, "Pt2": 71.55}, "binding_energy_shift_by_site_eV": {"Pt1": 0.65, "Pt2": 0.48}, "initial_state_part_by_site_eV": {"Pt1": -0.04, "Pt2": -0.34}, "screening_part_by_site_eV": {"Pt1": 0.7, "Pt2": 0.82}, "counted_from": "the Fermi level", "reference_counted_from": "the Fermi level"}, "structure": {"cell": {"a": 3.923, "b": 13.38, "c": 7.733}, "sites": [["Yb", "2a", 0, 0, 0], ["Yb", "4d", 0, 0.1997, 0.39], ["Pt", "2a", 0, 0, 0.5946], ["Pt", "4e", 0.5, 0.1676, 0.092], ["Tl", "2b", 0.5, 0, 0.3248], ["Pb", "4e", 0.5, 0.1325, 0.7259]], "relaxed_in": "r²SCAN", "starting_structure": "a calculated one from the Open Quantum Materials Database"}, "ground_state": {"method": "r²SCAN", "program": "our DFT code", "energy_above_hull_meV_per_atom": 1, "magnetic_order": "none"}, "notes_on_the_results": {"notes": ["The f states of Yb are treated as ordinary bands, without spin–orbit coupling or a correction for their correlation. If they lie at the Fermi level, both the hole's screening and the energy, which is counted from there, are less sure than usual. This treatment puts Yb's 4f level so high that some semiconductors with Yb come out as metals. For the hole's screening alone, Yb is taken as divalent, with its 4f electrons held in the core.", "The remaining notes are on the crystal's structure and ground state.", "Spin–orbit coupling takes the ground state's density of states at the Fermi level from 0.91 to 1.94 per eV per atom. So large a change may come from a sharp peak, and is then unreliable."]}, "run_times": {"this_property": ["VASP, r²SCAN ground state with its core levels, 2 runs: 17 s (1 atom, 24×24×24 k-mesh) and 75 min (9 atoms, 480 k-points) on 16 vCPUs (AMD EPYC).", "VASP, r²SCAN ΔSCF core-level binding energy from a ground state and a core-hole run, 3 runs: from 4.8 min (27 atoms, 4×4×4 k-mesh) to 28 min (72 atoms, 16 k-points) on 16 vCPUs (AMD EPYC), summing to 55 min.", "Together these used 35 vCPU-hours.", "Its runs, timed or not, include those on its reference."]}}